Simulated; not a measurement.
{"formula": "La12Y3In", "space_group": "P4/mmm", "property": "relaxed structure and formation energy", "method": {"name": "r²SCAN", "program": "dft", "known_error": "On alloys and other crystals with few anions or none in our tests, it missed measured formation enthalpies by 0.05 eV per atom and volumes by 1.5% on average. Its competing phases and elements may have used any of our builds. Put on one zero, their energies agreed within 0.13 meV per atom in nine of ten, but about one magnetic run in fifty ended in another state."}, "notes": ["A learned potential took the relaxation's first steps, and DFT finished it. No distortion of lower symmetry was looked for, except any that an order of spins or orbitals brings, so the crystal may be unstable against one.", "The hull is built from a list of measured and predicted phases of these elements, in the same method. Most of those were relaxed by a learned potential and then loosely by DFT, which in a few left the potential's cell as it was.", "In our tests the cohesive energies of 22 transition metals missed by 0.4 eV per atom on average, and a compound carries its elements' errors in proportion.", "The states at the Fermi level are averaged over about 0.1 eV.", "A label such as La1 counts that element's sites, in the structure's order.", "The formation energy is relative to double hcp La, hcp Y (ferromagnetic in r²SCAN, unlike the real metal; the moments lower that metal by about 40 meV per Y atom) and tetragonal In.", "Our list of phases has no other structure of this formula, so none was compared.", "r²SCAN can give a metal moments that are too large, or that the real one lacks, and can choose the wrong order."], "structure": {"cell": {"a": 5.263, "c": 21.1}, "sites": [["La", "1a", 0, 0, 0], ["La", "1b", 0, 0, 0.5], ["La", "2g", 0, 0, 0.2537], ["La", "4i", 0, 0.5, 0.1276], ["La", "4i", 0, 0.5, 0.3821], ["Y", "1c", 0.5, 0.5, 0], ["Y", "2h", 0.5, 0.5, 0.2535], ["In", "1d", 0.5, 0.5, 0.5]], "relaxed_in": "r²SCAN", "before_relaxation": {"source": "a calculated one from the Alexandria database", "space_group": "P4/mmm", "cell": {"a": 5.169, "c": 20.883}, "sites": [["La", "1a", 0, 0, 0], ["La", "1b", 0, 0, 0.5], ["La", "2g", 0, 0, 0.2511], ["La", "4i", 0, 0.5, 0.126], ["La", "4i", 0, 0.5, 0.379], ["Y", "1c", 0.5, 0.5, 0], ["Y", "2h", 0.5, 0.5, 0.2516], ["In", "1d", 0.5, 0.5, 0.5]]}}, "values": {"formation_energy_eV_per_atom": -0.093, "energy_above_hull_meV_per_atom": 5, "cohesive_energy_eV_per_atom": 3.96, "band_gap_eV": 0.0, "states_at_fermi_level_per_eV_per_atom": 0.83, "unenhanced_sommerfeld_coefficient_mJ_per_K2_per_mol_of_atoms": 1.95, "density_g_per_cm3": 5.82, "volume_Å3_per_atom": 36.53, "magnetic_order": "antiferromagnetic", "kind_of_order_is_decided_in_this_method": true, "net_moment_μB_per_formula_unit": 0.0, "dimensions_of_bonding": 3, "is_polar": false, "nearest_neighbours_Å": {"La–In": 3.62, "La–La": 3.62, "La–Y": 3.72}, "neighbours": {"La1 and La3": "4 Y at 3.72 Å and 8 La at 3.74 to 3.78 Å [cuboctahedron]", "La2": "8 La at 3.62 Å and 4 In at 3.72 Å [cuboctahedron]", "La4": "8 La (4 at 3.72, 2 at 3.74 and 2 at 3.76 Å) and 4 Y (2 at 3.74 and 2 at 3.76 Å) [cuboctahedron]", "La5": "8 La (2 at 3.62, 4 at 3.72 and 2 at 3.78 Å), 2 In at 3.62 Å and 2 Y at 3.78 Å [cuboctahedron]", "Y1 and Y2": "12 La at 3.72 to 3.78 Å [cuboctahedron]", "In": "12 La (8 at 3.62 and 4 at 3.72 Å) [cuboctahedron]"}, "energy_above_that_mixture_meV_per_atom": 5}, "notes_on_the_results": {"notes": ["The La₃In in the mixture lies 6 meV per atom below a measured form, which is in space group Pm-3m (COD 1538828)."]}, "run_times": {"relaxation_and_ground_state": ["The learned potential PET-MAD, first guess at the structure, which DFT may not use (16 atoms): 17 s on 4 vCPUs (AMD EPYC).", "r²SCAN single point, 3 runs (16 atoms, spin-polarised): from 1.9 min (32 k-points) to 3.2 min (64 k-points, light settings) on 4 vCPUs (AMD EPYC), summing to 8.0 min.", "r²SCAN single point (32 atoms, 32 k-points, spin-polarised, light settings): 3.9 min on 16 vCPUs (AMD EPYC).", "r²SCAN relaxation, 5 runs (spin-polarised): from 79 s (16 atoms, 64 k-points, 6 steps) to 4.5 min (32 atoms, 40 k-points, 8 steps) on 16 vCPUs (AMD EPYC), summing to 16 min.", "r²SCAN single point, 3 runs (16 atoms, 64 k-points, light settings): from 17 s to 73 s (spin-polarised) on 4 vCPUs (AMD EPYC), summing to 2.5 min.", "r²SCAN single point, 10 runs (spin-polarised, light settings): from 25 s (16 atoms, 98 k-points) to 11 min (32 atoms, 50 k-points) on 16 vCPUs (AMD EPYC), summing to 28 min.", "r²SCAN single point with band energies (32 atoms, 243 k-points, bands at 49 k-points, spin-polarised): 5.6 min on 16 vCPUs (AMD EPYC).", "Together these used 15 vCPU-hours."]}}